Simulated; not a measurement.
{"formula": "Bi3InTe6", "space_group": "R3m", "property": "Seebeck coefficient against doping and temperature", "of": {"carriers": "holes"}, "method": {"name": "Boltzmann equation at a constant relaxation time, on HSE06's bands with spin–orbit coupling, as our own script fitted them to its levels and r²SCAN's", "program": "The DFT code and BoltzTraP2 26.3.1", "known_error": "In our tests on five undoped semimetals at 300 K, it had the wrong sign in two, and missed the measured coefficients by 8 to 79 μV/K, while it gave another, Fe₂VAl, a false gap of about 1 eV. In later tests with the DFT code on ScAs and WSi₂, whose bands overlap by over 1 eV, it had the right signs, and missed their small coefficients by up to 7 μV/K. In our tests on 16 doped crystals with gaps under 1 eV in r²SCAN, it missed 66 measured coefficients by 20 μV/K in the median, and nine in ten by under 70. Our checks add no k-points between the lines that a note describes, so a value can occasionally be off by several times what they show, above all where many bands cross near an edge, as in a supercell."}, "notes": ["The undoped values hang on the gap, and the coefficient above all on the assumption that electrons and holes have the same relaxation time.", "Each mass is that of one parabolic band with as many holes and the same conductivity or Seebeck coefficient. Those are of the holes alone, and count the undoped crystal's own among them.", "The values without an axis are for grains of all orientations side by side.", "While one sign of carrier conducts, the coefficient depends on how the relaxation time changes with energy, and not on its length. The second set of values has scattering in proportion to the density of states, which in doped crystals missed measurements by more, nearly always falling short, and sometimes had the wrong sign.", "Doping only moves the Fermi level in the static crystal's bands, which is crude at 10²¹ per cm³. Phonon drag and polarons are left out, and whether the crystal can be so doped or so heated isn't calculated.", "The remaining notes are on the crystal's structure and ground state.", "Without spin–orbit coupling, the gap in r²SCAN+rVV10 of a compound of Pb, Bi or Po can be far wider than the real one, as it is in PbTe and Bi₂Te₃.", "With spin–orbit coupling a gap in r²SCAN+rVV10 is usually too narrow, so it needn't be nearer the real one than the gap without."], "caution": "Some of these results are doubtful; see the notes after them.", "values": {"net_doping_per_cm3": [1e+18, 1e+19, 1e+20, 1e+21], "seebeck_coefficient_microvolt_per_K": {"300 K": [-3, 122, 56, 42], "600 K": [-31, 24, 117, 80], "900 K": [-52, -28, 123, 116]}, "seebeck_coefficient_with_scattering_by_density_of_states_microvolt_per_K": {"300 K": [-108, 32, -39, 16], "600 K": [-87, -82, -17, 1], "900 K": [-68, -72, -62, -18]}, "seebeck_coefficient_by_axis_microvolt_per_K": {"a": {"300 K": [-26, 118, 57, 36], "600 K": [-47, 6, 116, 71], "900 K": [-64, -42, 111, 105]}, "c": {"300 K": [154, 140, 55, 74], "600 K": [141, 160, 122, null], "900 K": [82, 115, 188, null]}}, "conductivity_over_relaxation_time_1e18_per_ohm_m_s": {"300 K": [0.73, 1.1, 4.9, 21], "600 K": [1.9, 1.9, 4.3, 20], "900 K": [3.3, 3.2, 4.2, 20]}, "conductivity_over_relaxation_time_by_axis_1e18_per_ohm_m_s": {"a": {"300 K": [0.95, 1.3, 6.2, 27], "600 K": [2.6, 2.5, 5.4, 25], "900 K": [4.6, 4.4, 5.3, 24]}, "c": {"300 K": [0.27, 0.64, 2.4, 8.9], "600 K": [0.49, 0.63, 2.1, null], "900 K": [0.83, 0.89, 1.9, null]}}, "undoped_seebeck_coefficient_microvolt_per_K": {"300 K": -31, "600 K": -37, "900 K": -54}, "undoped_seebeck_coefficient_with_scattering_by_density_of_states_microvolt_per_K": {"300 K": -119, "600 K": -87, "900 K": -68}, "undoped_seebeck_coefficient_by_axis_microvolt_per_K": {"a": {"300 K": -52, "600 K": -53, "900 K": -66}, "c": {"300 K": 142, "600 K": 137, "900 K": 77}}, "undoped_conductivity_over_relaxation_time_1e18_per_ohm_m_s": {"300 K": 0.74, "600 K": 1.9, "900 K": 3.4}, "undoped_conductivity_over_relaxation_time_by_axis_1e18_per_ohm_m_s": {"a": {"300 K": 0.99, "600 K": 2.7, "900 K": 4.6}, "c": {"300 K": 0.25, "600 K": 0.47, "900 K": 0.83}}, "undoped_carriers_of_each_sign_per_cm3": {"300 K": 2.7e+18, "600 K": 9.5e+18, "900 K": 2.4e+19}, "fermi_level_below_the_valence_band_top_eV": {"300 K": [-0.02, 0.02, 0.14, 0.36], "600 K": [-0.05, -0.02, 0.1, 0.34], "900 K": [-0.08, -0.06, 0.05, 0.32]}, "conductivity_mass_in_electron_masses": {"300 K": [0.28, 0.3, 0.57, 1.4], "600 K": [0.45, 0.47, 0.67, 1.4], "900 K": [0.7, 0.71, 0.84, 1.4]}, "seebeck_mass_in_electron_masses": {"300 K": [0.38, 0.37, 0.41, 1.4], "600 K": [0.42, 0.43, 0.54, 1.4], "900 K": [0.61, 0.62, 0.72, 1.5]}, "highest_power_factor_over_relaxation_time_1e10_W_per_m_K2_s": {"300 K": 3.6, "600 K": null, "900 K": null}, "doping_at_that_power_factor_per_cm3": {"300 K": 1e+21, "600 K": null, "900 K": null}, "seebeck_coefficient_at_that_power_factor_microvolt_per_K": {"300 K": 42, "600 K": null, "900 K": null}, "with_a_coefficient_of_at_least_100_microvolt_per_K": {"highest_power_factor_over_relaxation_time_1e10_W_per_m_K2_s": {"300 K": 2.2, "600 K": 8.8}, "doping_at_that_power_factor_per_cm3": {"300 K": 2e+19, "600 K": 3e+20}, "seebeck_coefficient_at_that_power_factor_microvolt_per_K": {"300 K": 113, "600 K": 100}}, "gap_of_these_bands_eV": 0.03}, "structure": {"cell": {"a": 4.355, "c": 62.169}, "sites": [["Bi", "3a", 0, 0, 0], ["Bi", "3a", 0, 0, 0.1032], ["Bi", "3a", 0, 0, 0.5028], ["In", "3a", 0, 0, 0.6027], ["Te", "3a", 0, 0, 0.1972], ["Te", "3a", 0, 0, 0.3001], ["Te", "3a", 0, 0, 0.4086], ["Te", "3a", 0, 0, 0.6944], ["Te", "3a", 0, 0, 0.8028], ["Te", "3a", 0, 0, 0.9127]], "relaxed_in": "r²SCAN+rVV10", "starting_structure": "a calculated one, made by putting other elements into a structure from the Materials Project or the Crystallography Open Database and relaxing it with the learned potential PET-OMat"}, "ground_state": {"method": "r²SCAN+rVV10", "program": "dft", "energy_above_hull_meV_per_atom": 11, "magnetic_order": "none"}, "notes_on_the_results": {"notes": ["The bands are r²SCAN's, corrected by a fit to HSE06's own levels at 34 k-points. Near the edges the fit misses a point that is left out of it by about 7 meV, on average.", "The bands have a gap of 0.03 eV, against a gap of 0.03 eV in r²SCAN with spin–orbit coupling. A narrow gap or an overlap can change much with the method, and these results with it. HSE06 was made self-consistent on a thin k-mesh, which can widen a narrow gap by about 0.05 eV.", "The sums count the calculated bands' states within 1.2 eV of the band edges, with BoltzTraP2's limit on the Fermi function's argument (fd._FD_XMAX) set to 60. For the second set, our script finds the mean squared velocity at each energy in bins of 0.005 meV, on up to eight randomly shifted k-meshes.", "BoltzTraP2 interpolated the bands from 974 k-points that symmetry leaves distinct, and misses further points near the edges by about 3 meV. The crystal's lattice planes lie up to 20.7 Å apart, so each k-point near a band edge was put on a line of 16 across the zone, at right angles to those planes. As a check, the sums were repeated with lines of half as many, and with a Fourier series that is smoother from one line to the next, and on a coarser mesh of the interpolated bands, each time with other random shifts. That changes the given tables of Seebeck coefficients and conductivities by 5% or less, with a coefficient's size taken as at least 86 μV/K and at most 500. Any that it changes by over 5%, or doesn't give, is null, as is an axis's coefficient wherever its conductivity is. So is any mass or power factor that rests on one, or itself changes by over 10%, or whose best doping isn't settled.", "The undoped crystal's own electrons and holes change the coefficient by 10 μV/K or more up to 10¹⁹ per cm³ at 300 K, up to 10²⁰ at 600 K and up to 10²⁰ at 900 K, and the second set's often at heavier doping and lower temperature too. Those values, of which some even have their sign reversed, hang on the gap, and on giving electrons and holes the same relaxation time.", "The highest power factor is sought among the dopings of 10¹⁷ to 10²¹ per cm³ that give the coefficient the carriers' own sign, and leave the Fermi level within 0.5 eV of the gap. At 300 K its coefficient is under 100 μV/K in size, so the carriers' own conduction of heat would leave a poor thermoelectric."]}, "run_times": {"this_property": ["r²SCAN single point, 2 runs (10 atoms): 8 s (49 k-points) and 16 s (169 k-points) on 4 vCPUs (Intel Xeon).", "r²SCAN single point with band energies (10 atoms, 100 k-points, bands at 59 k-points): 15 s on 16 vCPUs (AMD EPYC).", "r²SCAN single point with band energies (10 atoms, 100 k-points, bands at 26 k-points): 17 s on 4 vCPUs (Intel Xeon).", "r²SCAN+SOC single point with band energies, 15 runs (10 atoms, 64 k-points): from 28 s (bands at 21 k-points) to 4.0 min (bands at 93 k-points) on 16 vCPUs, summing to 26 min.", "Gaussian-process model of a hybrid's correction to the bands, 3 runs: 2 s each on 4 vCPUs (AMD EPYC), summing to 6 s.", "HSE06+SOC single point with band energies, 3 runs (10 atoms, 16 k-points, light settings): from 2.8 min (bands at 9 k-points) to 4.3 min (bands at 12 k-points) on 32 vCPUs (AMD EPYC), summing to 10 min.", "BoltzTraP2, band interpolation and Boltzmann transport, 4 runs (10 atoms, 20 bands): from 43 s (494 irreducible k-points) to 79 s (974 irreducible k-points) on 4 vCPUs (AMD EPYC), summing to 3.9 min.", "Together these used 13 vCPU-hours."]}}